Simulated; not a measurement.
{"formula": "Rh2S3", "space_group": "Pbcn", "property": "relaxed structure and ground state", "method": {"name": "r²SCAN+D3", "program": "dft", "in_general": "The crystal is relaxed with density functional theory in a plane-wave PAW code, using r²SCAN+D3, with spin. That is r²SCAN, a meta-GGA functional, with the D3(BJ) correction for dispersion forces. DFT starts from a learned potential's guess (PET-MAD or PET-OMat) where that lies near the starting structure, and from the starting structure too where the guess goes far. A few collinear magnetic orders are tried wherever a moment survives, and the relaxation keeps the starting symmetry unless such an order lowers it. All this is at 0 K, for perfectly ordered crystals, without zero-point energy, spin–orbit coupling or a Hubbard U. D3 adds an attraction between pairs of atoms, whose strength goes by their elements and their numbers of neighbours. It is used with Becke–Johnson damping and without its three-body term. D4 has one, but its pair terms differ too, since they depend on charges and have other fitted numbers. In the binding between layers, chains or molecules, that difference outweighed the triples in about half of 38 crystals that we compared. For some elements the pairs' strength can change abruptly with the number of neighbours, which put steps of up to 75 meV per atom in the energies of their measured crystals as we scaled the cells. Such steps turned up with Cr, Mn, Fe, Co, Ni, Ge, Mo, Tc, Ru, Pd, In, Sn, W, Re, Tl and Pb, though seldom with some of them."}, "values": {"volume_Å3_per_atom": 15.54, "density_g_per_cm3": 6.45, "formation_energy_eV_per_atom": -0.654, "band_gap_eV": 0.48, "least_direct_gap_eV": 0.48, "magnetic_order": "none"}, "structure": {"cell": {"a": 8.471, "b": 5.98, "c": 6.135}, "sites": [["Rh", "8d", 0.1067, 0.2487, 0.0327], ["S", "4c", 0, 0.5481, 0.25], ["S", "8d", 0.1517, 0.1091, 0.3934]], "relaxed_in": "r²SCAN+D3", "starting_structure": "a measured one from the Crystallography Open Database", "before_relaxation": {"space_group": "Pbcn", "cell": {"a": 8.462, "b": 5.985, "c": 6.138}, "sites": [["Rh", "8d", 0.1065, 0.2483, 0.0338], ["S", "4c", 0, 0.5475, 0.25], ["S", "8d", 0.1518, 0.1094, 0.393]]}}, "measured": ["Measured at an unlisted temperature: a = 8.462 Å, b = 5.985 Å and c = 6.138 Å (Parthé et al., Acta Crystallographica, 1967; COD 9007492). The relaxed volume is the same. In the measured cell, the relaxed fractional coordinates put every atom within 0.01 Å of its measured place."], "notes_on_the_results": {"notes": ["Relaxed Rh₂S₃: space group Pbcn, 20 atoms in the primitive cell, 15.54 Å³ per atom, 6.45 g/cm³", "Neighbours: Rh has 6 S at 2.30 to 2.41 Å [RhS₆ octahedron, angles 79 to 109°]. S1 has 4 Rh (2 at 2.30 and 2 at 2.41 Å). S2 has 4 Rh at 2.34 to 2.40 Å. The shortest Rh–Rh distance is 3.22 Å.", "Formation energy: −0.654 eV per atom, from fcc Rh (space group Fm-3m) and orthorhombic S₈ (space group Fddd).", "Magnetism: no moments survive from a start with parallel spins.", "Band gap (r²SCAN+D3): 0.48 eV, direct, at Γ."]}, "run_times": {"this_calculation": ["r²SCAN+D3 single point, 2 runs (20 atoms): 22 s (144 k-points) and 29 s (36 k-points, spin-polarised) on 4 vCPUs (AMD EPYC).", "r²SCAN+D3 single point (20 atoms, 192 k-points): 13 s on 16 vCPUs (Intel Xeon).", "r²SCAN+D3 relaxation (20 atoms, 72 k-points, 6 steps): 31 s on 16 vCPUs (Intel Xeon).", "r²SCAN+D3 single point with band energies (20 atoms, 72 k-points, bands at 107 k-points): 13 s on 16 vCPUs (AMD EPYC).", "r²SCAN+D3 single point with band energies (20 atoms, 72 k-points, bands at 11 k-points): 18 s on 4 vCPUs (AMD EPYC).", "s-dftd3, D3 dispersion energies at several volumes (20 atoms): 1 s on 4 vCPUs (AMD EPYC).", "Together these used 20 vCPU-minutes."]}}